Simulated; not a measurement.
{"series": "Core levels of the products of the adsorption of compounds of Al on bare C54-TiSi₂(001)", "what_changes": "the ligands", "about": "These values are gathered from the members' own records, and the series may have further members that aren't given here. A pair of members is compared in the methods that have both. The methods disagree on it if two put it in opposite orders, each by more than any stated margin, and it's otherwise too close to tell if one is within that margin. Signs are counted likewise. A percentage is null where the mean size is within the margin. Agreement between methods doesn't show that they're right.", "quantities": [{"quantity": "Al 2p3/2 binding energy from the Fermi level, in eV", "methods_and_checks": ["Plane-wave PAW DFT in VASP 6.6.1, as the difference of total energies with and without a core hole, corrected on a surface for the hole's periodic images. Each functional takes the same structure, which r²SCAN+rVV10 in our DFT code relaxed, mostly from a learned potential's proposal. Each element's binding energies are tied to one measured line, so the functionals' agreement on their size shows little, and it's their changes between members that test them. The runs have a frozen core, and on our test molecules r²SCAN's 2p shifts of Al, Si, P and S were on average 6 to 7% larger than all-electron PySCF's, by up to 0.6 eV, and some metals' were off by as large a share or more. A small shift whose initial- and final-state parts nearly cancel can be off by a larger one. A member with unlike atoms of an element gives the sort that its note names. Unless the quantity names an element, that atom can be of another element from one member to the next, as the one that binds comes first. Outside metals each face has its own zero, its vacuum level, so a change of binding energy between faces includes that of their potentials, and spectra wouldn't show it as it stands. Members can differ in their site and coverage, and their own records have the known errors."], "members": [{"member": "AlCl3", "note": "2p3/2 of Al in AlCl3, bonded to 3 Cl, and to 2 Si and 2 Ti of the surface; its sort is unchecked against measurements", "r²SCAN": 74.47, "RPBE": 74.36, "PBEsol": 74.3}, {"member": "AlMeCl2", "note": "2p3/2 of Al in CH3AlCl2, bonded to C and 2 Cl, and to 2 Si and 2 Ti of the surface; its sort is unchecked against measurements", "r²SCAN": 74.18, "RPBE": 74.09, "PBEsol": 74.04}, {"member": "AlHMe2", "note": "2p3/2 of Al in C2H6Al, bonded to 2 C, and to 2 Si and 2 Ti of the surface; its sort is unchecked against measurements", "r²SCAN": 72.61, "RPBE": 72.63, "PBEsol": 72.62}, {"member": "AlMe2Cl", "note": "2p3/2 of Al in C2H6AlCl, bonded to 2 C and Cl, and to 2 Si and 2 Ti of the surface; its sort is unchecked against measurements", "r²SCAN": 73.72, "RPBE": 73.67, "PBEsol": 73.62}], "agreement": {"margin": 0.1, "all methods": {"on_each_member's_sign": {"agree": 4, "disagree": 0}, "on_each_pair's_order": {"agree": 6, "disagree": 0}}, "RPBE against r²SCAN": {"on_each_member's_sign": {"agree": 4, "disagree": 0}, "on_each_pair's_order": {"agree": 6, "disagree": 0}, "mean_difference": -0.0575, "mean_absolute_difference_as_percent_of_the_mean_size": 0.1, "mean_absolute_difference_in_changes_between_members_as_percent_of_their_mean_size": 7.1}, "PBEsol against r²SCAN": {"on_each_member's_sign": {"agree": 4, "disagree": 0}, "on_each_pair's_order": {"agree": 6, "disagree": 0}, "mean_difference": -0.1, "mean_absolute_difference_as_percent_of_the_mean_size": 0.1, "mean_absolute_difference_in_changes_between_members_as_percent_of_their_mean_size": 9.6}}}, {"quantity": "shift of the named atom's line from the free molecule's, in eV", "methods_and_checks": ["Plane-wave PAW DFT in VASP 6.6.1, as the difference of total energies with and without a core hole, corrected on a surface for the hole's periodic images. Each functional takes the same structure, which r²SCAN+rVV10 in our DFT code relaxed, mostly from a learned potential's proposal. Each element's binding energies are tied to one measured line, so the functionals' agreement on their size shows little, and it's their changes between members that test them. The runs have a frozen core, and on our test molecules r²SCAN's 2p shifts of Al, Si, P and S were on average 6 to 7% larger than all-electron PySCF's, by up to 0.6 eV, and some metals' were off by as large a share or more. A small shift whose initial- and final-state parts nearly cancel can be off by a larger one. A member with unlike atoms of an element gives the sort that its note names. Unless the quantity names an element, that atom can be of another element from one member to the next, as the one that binds comes first. Outside metals each face has its own zero, its vacuum level, so a change of binding energy between faces includes that of their potentials, and spectra wouldn't show it as it stands. Members can differ in their site and coverage, and their own records have the known errors."], "members": [{"member": "AlCl3", "note": "2p3/2 of Al in AlCl3, bonded to 3 Cl, and to 2 Si and 2 Ti of the surface; counted from free AlCl3's Al bonded to 3 Cl; its sort is unchecked against measurements", "r²SCAN": -4.4, "RPBE": -4.37, "PBEsol": -4.26}, {"member": "AlMeCl2", "note": "2p3/2 of Al in CH3AlCl2, bonded to C and 2 Cl, and to 2 Si and 2 Ti of the surface; counted from free AlMeCl2's Al bonded to C and 2 Cl; its sort is unchecked against measurements", "r²SCAN": -3.6, "RPBE": -3.61, "PBEsol": -3.51}, {"member": "AlHMe2", "note": "2p3/2 of Al in C2H6Al, bonded to 2 C, and to 2 Si and 2 Ti of the surface; counted from free AlHMe2's Al bonded to H and 2 C; its sort is unchecked against measurements", "r²SCAN": -3.43, "RPBE": -3.46, "PBEsol": -3.31}, {"member": "AlMe2Cl", "note": "2p3/2 of Al in C2H6AlCl, bonded to 2 C and Cl, and to 2 Si and 2 Ti of the surface; counted from free AlMe2Cl's Al bonded to 2 C and Cl; its sort is unchecked against measurements", "r²SCAN": -2.98, "RPBE": -3.01, "PBEsol": -2.91}], "agreement": {"margin": 0.1, "all methods": {"on_each_member's_sign": {"agree": 4, "disagree": 0}, "on_each_pair's_order": {"agree": 6, "disagree": 0}}, "RPBE against r²SCAN": {"on_each_member's_sign": {"agree": 4, "disagree": 0}, "on_each_pair's_order": {"agree": 6, "disagree": 0}, "mean_difference": -0.01, "mean_absolute_difference_as_percent_of_the_mean_size": 0.7, "mean_absolute_difference_in_changes_between_members_as_percent_of_their_mean_size": 4.5}, "PBEsol against r²SCAN": {"on_each_member's_sign": {"agree": 4, "disagree": 0}, "on_each_pair's_order": {"agree": 6, "disagree": 0}, "mean_difference": 0.105, "mean_absolute_difference_as_percent_of_the_mean_size": 2.9, "mean_absolute_difference_in_changes_between_members_as_percent_of_their_mean_size": 5.4}}}, {"quantity": "Cl 2p3/2 binding energy from the Fermi level, in eV", "methods_and_checks": ["Plane-wave PAW DFT in VASP 6.6.1, as the difference of total energies with and without a core hole, corrected on a surface for the hole's periodic images. Each functional takes the same structure, which r²SCAN+rVV10 in our DFT code relaxed, mostly from a learned potential's proposal. Each element's binding energies are tied to one measured line, so the functionals' agreement on their size shows little, and it's their changes between members that test them. The runs have a frozen core, and on our test molecules r²SCAN's 2p shifts of Al, Si, P and S were on average 6 to 7% larger than all-electron PySCF's, by up to 0.6 eV, and some metals' were off by as large a share or more. A small shift whose initial- and final-state parts nearly cancel can be off by a larger one. A member with unlike atoms of an element gives the sort that its note names. Unless the quantity names an element, that atom can be of another element from one member to the next, as the one that binds comes first. Outside metals each face has its own zero, its vacuum level, so a change of binding energy between faces includes that of their potentials, and spectra wouldn't show it as it stands. Members can differ in their site and coverage, and their own records have the known errors."], "members": [{"member": "AlCl3", "note": "2p3/2 of Cl in AlCl3, bonded to Al, and to Ti of the surface; its sort is unchecked against measurements", "r²SCAN": 199.34, "RPBE": 199.31, "PBEsol": 199.35}, {"member": "AlMeCl2", "note": "2p3/2 of Cl in CH3AlCl2, bonded to Al, and to Ti of the surface; its sort is unchecked against measurements", "r²SCAN": 199.2, "RPBE": 199.17, "PBEsol": 199.21}, {"member": "AlMe2Cl", "note": "2p3/2 of Cl in C2H6AlCl, bonded to Al, and to Ti of the surface; its sort is unchecked against measurements", "r²SCAN": 199.17, "RPBE": 199.14, "PBEsol": 199.18}], "agreement": {"margin": 0.1, "all methods": {"on_each_member's_sign": {"agree": 3, "disagree": 0}, "on_each_pair's_order": {"agree": 2, "disagree": 0, "too_close_to_tell": 1}}, "RPBE against r²SCAN": {"on_each_member's_sign": {"agree": 3, "disagree": 0}, "on_each_pair's_order": {"agree": 2, "disagree": 0, "too_close_to_tell": 1}, "mean_difference": -0.03, "mean_absolute_difference_as_percent_of_the_mean_size": 0.0, "mean_absolute_difference_in_changes_between_members_as_percent_of_their_mean_size": 0.0}, "PBEsol against r²SCAN": {"on_each_member's_sign": {"agree": 3, "disagree": 0}, "on_each_pair's_order": {"agree": 2, "disagree": 0, "too_close_to_tell": 1}, "mean_difference": 0.01, "mean_absolute_difference_as_percent_of_the_mean_size": 0.0, "mean_absolute_difference_in_changes_between_members_as_percent_of_their_mean_size": 0.0}}}, {"quantity": "shift from the substrate's own line, of a surface atom that the species has changed, in eV", "methods_and_checks": ["Plane-wave PAW DFT in VASP 6.6.1, as the difference of total energies with and without a core hole, corrected on a surface for the hole's periodic images. Each functional takes the same structure, which r²SCAN+rVV10 in our DFT code relaxed, mostly from a learned potential's proposal. Each element's binding energies are tied to one measured line, so the functionals' agreement on their size shows little, and it's their changes between members that test them. The runs have a frozen core, and on our test molecules r²SCAN's 2p shifts of Al, Si, P and S were on average 6 to 7% larger than all-electron PySCF's, by up to 0.6 eV, and some metals' were off by as large a share or more. A small shift whose initial- and final-state parts nearly cancel can be off by a larger one. A member with unlike atoms of an element gives the sort that its note names. Unless the quantity names an element, that atom can be of another element from one member to the next, as the one that binds comes first. Outside metals each face has its own zero, its vacuum level, so a change of binding energy between faces includes that of their potentials, and spectra wouldn't show it as it stands. Members can differ in their site and coverage, and their own records have the known errors."], "members": [{"member": "AlCl3", "note": "2p3/2 of surface Ti bonded to 7 Si, and to Cl and Al of the species; its sort is unchecked against measurements", "r²SCAN": 0.63, "RPBE": 0.57, "PBEsol": 0.57}, {"member": "AlMeCl2", "note": "2p3/2 of surface Ti bonded to H and 7 Si, and to C and Al of the species; its sort is unchecked against measurements", "r²SCAN": 0.55, "RPBE": 0.51, "PBEsol": 0.5}, {"member": "AlHMe2", "note": "2p3/2 of surface Ti bonded to H and 8 Si, and to C and Al of the species; its sort is unchecked against measurements", "r²SCAN": 0.6, "RPBE": 0.55, "PBEsol": 0.56}, {"member": "AlMe2Cl", "note": "2p3/2 of surface Ti bonded to H and 7 Si, and to C and Al of the species; its sort is unchecked against measurements", "r²SCAN": 0.59, "RPBE": 0.54, "PBEsol": 0.54}], "agreement": {"margin": 0.1, "all methods": {"on_each_member's_sign": {"agree": 4, "disagree": 0}, "on_each_pair's_order": {"agree": 0, "disagree": 0, "too_close_to_tell": 6}}, "RPBE against r²SCAN": {"on_each_member's_sign": {"agree": 4, "disagree": 0}, "on_each_pair's_order": {"agree": 0, "disagree": 0, "too_close_to_tell": 6}, "mean_difference": -0.05, "mean_absolute_difference_as_percent_of_the_mean_size": 8.4, "mean_absolute_difference_in_changes_between_members_as_percent_of_their_mean_size": null}, "PBEsol against r²SCAN": {"on_each_member's_sign": {"agree": 4, "disagree": 0}, "on_each_pair's_order": {"agree": 0, "disagree": 0, "too_close_to_tell": 6}, "mean_difference": -0.05, "mean_absolute_difference_as_percent_of_the_mean_size": 8.4, "mean_absolute_difference_in_changes_between_members_as_percent_of_their_mean_size": null}}}, {"quantity": "C 1s binding energy from the Fermi level, in eV", "methods_and_checks": ["Plane-wave PAW DFT in VASP 6.6.1, as the difference of total energies with and without a core hole, corrected on a surface for the hole's periodic images. Each functional takes the same structure, which r²SCAN+rVV10 in our DFT code relaxed, mostly from a learned potential's proposal. Each element's binding energies are tied to one measured line, so the functionals' agreement on their size shows little, and it's their changes between members that test them. The runs have a frozen core, and on our test molecules r²SCAN's 2p shifts of Al, Si, P and S were on average 6 to 7% larger than all-electron PySCF's, by up to 0.6 eV, and some metals' were off by as large a share or more. A small shift whose initial- and final-state parts nearly cancel can be off by a larger one. A member with unlike atoms of an element gives the sort that its note names. Unless the quantity names an element, that atom can be of another element from one member to the next, as the one that binds comes first. Outside metals each face has its own zero, its vacuum level, so a change of binding energy between faces includes that of their potentials, and spectra wouldn't show it as it stands. Members can differ in their site and coverage, and their own records have the known errors."], "members": [{"member": "AlMeCl2", "note": "1s of C in CH3AlCl2, bonded to 3 H and Al, and to Ti of the surface; its sort is unchecked against measurements", "r²SCAN": 284.04, "RPBE": 284.04, "PBEsol": 284.1}, {"member": "AlHMe2", "note": "1s of C in C2H6Al, bonded to 3 H and Al, and to Ti of the surface; its sort is unchecked against measurements", "r²SCAN": 284.31, "RPBE": 284.29, "PBEsol": 284.32}, {"member": "AlMe2Cl", "note": "1s of C in C2H6AlCl, bonded to 3 H and Al, and to Ti of the surface; its sort is unchecked against measurements", "r²SCAN": 284.01, "RPBE": 284.02, "PBEsol": 284.07}], "agreement": {"margin": 0.1, "all methods": {"on_each_member's_sign": {"agree": 3, "disagree": 0}, "on_each_pair's_order": {"agree": 2, "disagree": 0, "too_close_to_tell": 1}}, "RPBE against r²SCAN": {"on_each_member's_sign": {"agree": 3, "disagree": 0}, "on_each_pair's_order": {"agree": 2, "disagree": 0, "too_close_to_tell": 1}, "mean_difference": -0.00333, "mean_absolute_difference_as_percent_of_the_mean_size": 0.0, "mean_absolute_difference_in_changes_between_members_as_percent_of_their_mean_size": 10.0}, "PBEsol against r²SCAN": {"on_each_member's_sign": {"agree": 3, "disagree": 0}, "on_each_pair's_order": {"agree": 2, "disagree": 0, "too_close_to_tell": 1}, "mean_difference": 0.0433, "mean_absolute_difference_as_percent_of_the_mean_size": 0.0, "mean_absolute_difference_in_changes_between_members_as_percent_of_their_mean_size": 16.7}}}]}